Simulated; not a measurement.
{"formula": "CuH10C10P2O2I", "space_group": "C2", "property": "infrared spectrum", "method": {"name": "r²SCAN+rVV10, from the harmonic vibrations at Γ and the Born charges, with the response to a field in r²SCAN", "program": "dft", "known_error": "In our tests of r²SCAN on 200 measured infrared and Raman lines of 41 crystals, half of the frequencies were within 1.6% and nine in ten within 7%, soft ones worst, but no intensity was compared with a measurement."}, "notes": ["By symmetry, the optical modes are 37A + 38B, seen in both Raman and infrared spectra.", "Only a few kinds of bond are examined in naming a mode's motion, so it may also stretch others.", "The lines are at their harmonic, transverse frequencies. Stability away from Γ wasn't calculated. Intensities are areas, averaged over directions and for a mole of the formula as it's written. A relative one has the largest as 100. Brackets give the direction of the field that is absorbed. Only the main shares of the kinetic energy are given.", "Harmonic stretches of bonds to H lie several per cent above the real ones.", "The values leave out spin–orbit coupling.", "The remaining notes are on the crystal's structure and ground state.", "r²SCAN binds monovalent Cu in halides too weakly against divalent Cu and the metal, by 0.3 to 0.5 eV for each Cu atom in our tests against measurement. So it makes the real CuCl, CuBr and CuI unstable, and halides with less Cu too stable.", "r²SCAN+rVV10 puts Cu's and Ag's filled d levels too high, so such a compound's gap is typically 0.6 to 1.1 eV too narrow, and can close."], "values": {"infrared_active_lines": 75, "strongest_line_cm-1": 3537, "its_intensity_km_per_mol": 1082, "total_intensity_km_per_mol": 4243, "highest_polar_longitudinal_frequency_cm-1": 3554, "lines": [{"frequency_cm-1": 44, "symmetry": "B (⊥ b)", "relative_intensity": 0, "raman_active": true, "kinetic_energy": "C 49%, I 24%, Cu 17%"}, {"frequency_cm-1": 52, "symmetry": "A (∥ b)", "relative_intensity": 0, "raman_active": true, "kinetic_energy": "C 62%"}, {"frequency_cm-1": 58, "symmetry": "B (⊥ b)", "relative_intensity": 0, "raman_active": true, "kinetic_energy": "I 47%, C 33%"}, {"frequency_cm-1": 67, "symmetry": "A (∥ b)", "relative_intensity": 0, "raman_active": true, "kinetic_energy": "P 38%, C 29%, O 26%", "motion": "shifts C₅H₅PO groups"}, {"frequency_cm-1": 79, "symmetry": "B (⊥ b)", "relative_intensity": 0, "raman_active": true, "kinetic_energy": "C 38%, I 19%, O 19%"}, {"frequency_cm-1": 83, "symmetry": "A (∥ b)", "relative_intensity": 0, "raman_active": true, "kinetic_energy": "C 60%, O 28%", "motion": "turns C₅H₅PO groups"}, {"frequency_cm-1": 97, "symmetry": "B (⊥ b)", "relative_intensity": 0, "raman_active": true, "kinetic_energy": "C 40%, O 37%", "motion": "turns C₅H₅PO groups"}, {"frequency_cm-1": 105, "symmetry": "B (⊥ b)", "relative_intensity": 0, "raman_active": true, "kinetic_energy": "P 45%, C 30%", "motion": "turns C₅H₅PO groups"}, {"frequency_cm-1": 122, "symmetry": "B (⊥ b)", "relative_intensity": 2, "raman_active": true, "kinetic_energy": "Cu 41%, I 36%"}, {"frequency_cm-1": 123, "symmetry": "A (∥ b)", "relative_intensity": 0, "raman_active": true, "kinetic_energy": "I 54%, C 17%"}, {"frequency_cm-1": 126, "symmetry": "B (⊥ b)", "relative_intensity": 1, "raman_active": true, "kinetic_energy": "Cu 27%, C 23%, P 22%", "motion": "turns C₅H₅PO groups"}, {"frequency_cm-1": 135, "symmetry": "A (∥ b)", "relative_intensity": 0, "raman_active": true, "kinetic_energy": "C 48%, P 30%", "motion": "turns C₅H₅PO groups"}, {"frequency_cm-1": 140, "symmetry": "A (∥ b)", "relative_intensity": 0, "raman_active": true, "kinetic_energy": "O 31%, P 27%, C 27%", "motion": "shifts C₅H₅PO groups"}, {"frequency_cm-1": 199, "symmetry": "A (∥ b)", "relative_intensity": 0, "raman_active": true, "kinetic_energy": "Cu 59%, C 29%"}, {"frequency_cm-1": 204, "symmetry": "B (⊥ b)", "relative_intensity": 0, "raman_active": true, "kinetic_energy": "C 44%, O 21%, P 20%", "motion": "bends C₅H₅PO groups"}, {"frequency_cm-1": 205, "symmetry": "A (∥ b)", "relative_intensity": 0, "raman_active": true, "kinetic_energy": "C 50%, O 21%, H 15%", "motion": "bends C₅H₅PO groups"}, {"frequency_cm-1": 216, "symmetry": "B (⊥ b)", "relative_intensity": 0, "raman_active": true, "kinetic_energy": "Cu 61%, C 26%"}, {"frequency_cm-1": 324, "symmetry": "A (∥ b)", "relative_intensity": 0, "raman_active": true, "kinetic_energy": "C 70%, H 20%", "motion": "bends C₅H₅PO groups"}, {"frequency_cm-1": 338, "symmetry": "B (⊥ b)", "relative_intensity": 0, "raman_active": true, "kinetic_energy": "C 73%, H 19%", "motion": "bends C₅H₅PO groups"}, {"frequency_cm-1": 392, "symmetry": "B (⊥ b)", "relative_intensity": 0, "raman_active": true, "kinetic_energy": "O 40%, P 27%, C 18%", "motion": "bends C₅H₅PO groups"}, {"frequency_cm-1": 399, "symmetry": "A (∥ b)", "relative_intensity": 2, "raman_active": true, "kinetic_energy": "O 39%, P 27%, C 21%", "motion": "bends C₅H₅PO groups"}, {"frequency_cm-1": 448, "symmetry": "B (⊥ b)", "relative_intensity": 4, "raman_active": true, "kinetic_energy": "C 43%, P 25%, O 24%", "motion": "bends C₅H₅PO groups"}, {"frequency_cm-1": 455, "symmetry": "A (∥ b)", "relative_intensity": 3, "raman_active": true, "kinetic_energy": "C 44%, P 25%, O 25%", "motion": "bends C₅H₅PO groups"}, {"frequency_cm-1": 485, "symmetry": "A (∥ b)", "relative_intensity": 0, "raman_active": true, "kinetic_energy": "C 69%, H 20%", "motion": "bends C₅H₅PO groups"}, {"frequency_cm-1": 486, "symmetry": "B (⊥ b)", "relative_intensity": 0, "raman_active": true, "kinetic_energy": "C 67%, H 20%", "motion": "bends C₅H₅PO groups"}, {"frequency_cm-1": 513, "symmetry": "B (⊥ b)", "relative_intensity": 33, "raman_active": true, "kinetic_energy": "H 88%", "motion": "bends C₅H₅PO groups"}, {"frequency_cm-1": 520, "symmetry": "A (∥ b)", "relative_intensity": 6, "raman_active": true, "kinetic_energy": "H 84%", "motion": "bends C₅H₅PO groups"}, {"frequency_cm-1": 530, "symmetry": "A (∥ b)", "relative_intensity": 2, "raman_active": true, "kinetic_energy": "C 72%", "motion": "bends C₅H₅PO groups"}, {"frequency_cm-1": 531, "symmetry": "B (⊥ b)", "relative_intensity": 2, "raman_active": true, "kinetic_energy": "C 76%", "motion": "bends C₅H₅PO groups"}, {"frequency_cm-1": 616, "symmetry": "B (⊥ b)", "relative_intensity": 3, "raman_active": true, "kinetic_energy": "C 73%, H 25%", "motion": "bends C₅H₅PO groups"}, {"frequency_cm-1": 619, "symmetry": "A (∥ b)", "relative_intensity": 1, "raman_active": true, "kinetic_energy": "C 75%, H 23%", "motion": "bends C₅H₅PO groups"}, {"frequency_cm-1": 690, "symmetry": "B (⊥ b)", "relative_intensity": 7, "raman_active": true, "kinetic_energy": "C 37%, P 31%, O 24%", "motion": "stretches C–P"}, {"frequency_cm-1": 695, "symmetry": "A (∥ b)", "relative_intensity": 0, "raman_active": true, "kinetic_energy": "C 35%, P 33%, O 24%", "motion": "stretches C–P"}, {"frequency_cm-1": 747, "symmetry": "B (⊥ b)", "relative_intensity": 14, "raman_active": true, "kinetic_energy": "H 75%, C 25%", "motion": "bends C₅H₅PO groups"}, {"frequency_cm-1": 760, "symmetry": "A (∥ b)", "relative_intensity": 2, "raman_active": true, "kinetic_energy": "H 80%, C 20%", "motion": "bends C₅H₅PO groups"}, {"frequency_cm-1": 814, "symmetry": "B (⊥ b)", "relative_intensity": 0, "raman_active": true, "kinetic_energy": "C 57%, P 30%", "motion": "stretches C–P"}, {"frequency_cm-1": 816, "symmetry": "A (∥ b)", "relative_intensity": 2, "raman_active": true, "kinetic_energy": "C 57%, P 31%", "motion": "stretches C–P"}, {"frequency_cm-1": 857, "symmetry": "B (⊥ b)", "relative_intensity": 2, "raman_active": true, "kinetic_energy": "H 77%, C 23%", "motion": "bends C₅H₅PO groups"}, {"frequency_cm-1": 868, "symmetry": "A (∥ b)", "relative_intensity": 1, "raman_active": true, "kinetic_energy": "H 56%, C 40%", "motion": "bends C₅H₅PO groups"}, {"frequency_cm-1": 874, "symmetry": "B (⊥ b)", "relative_intensity": 3, "raman_active": true, "kinetic_energy": "C 77%", "motion": "bends C₅H₅PO groups"}, {"frequency_cm-1": 879, "symmetry": "A (∥ b)", "relative_intensity": 5, "raman_active": true, "kinetic_energy": "C 60%, H 33%", "motion": "bends C₅H₅PO groups"}, {"frequency_cm-1": 950, "symmetry": "A (∥ b)", "relative_intensity": 0, "raman_active": true, "kinetic_energy": "H 73%, C 27%", "motion": "bends C₅H₅PO groups"}, {"frequency_cm-1": 965, "symmetry": "B (⊥ b)", "relative_intensity": 0, "raman_active": true, "kinetic_energy": "H 75%, C 25%", "motion": "bends C₅H₅PO groups"}, {"frequency_cm-1": 1012, "symmetry": "A (∥ b)", "relative_intensity": 0, "raman_active": true, "kinetic_energy": "H 77%, C 23%", "motion": "bends C₅H₅PO groups"}, {"frequency_cm-1": 1014, "symmetry": "B (⊥ b)", "relative_intensity": 0, "raman_active": true, "kinetic_energy": "H 74%, C 26%", "motion": "bends C₅H₅PO groups"}, {"frequency_cm-1": 1032, "symmetry": "B (⊥ b)", "relative_intensity": 0, "raman_active": true, "kinetic_energy": "C 52%, H 47%"}, {"frequency_cm-1": 1035, "symmetry": "A (∥ b)", "relative_intensity": 3, "raman_active": true, "kinetic_energy": "C 55%, H 44%", "motion": "stretches C–C symmetrically"}, {"frequency_cm-1": 1141, "symmetry": "B (⊥ b)", "relative_intensity": 1, "raman_active": true, "kinetic_energy": "H 57%, C 41%", "motion": "bends C₅H₅PO groups"}, {"frequency_cm-1": 1145, "symmetry": "A (∥ b)", "relative_intensity": 0, "raman_active": true, "kinetic_energy": "H 59%, C 39%", "motion": "bends C₅H₅PO groups"}, {"frequency_cm-1": 1174, "symmetry": "B (⊥ b)", "relative_intensity": 1, "raman_active": true, "kinetic_energy": "H 83%", "motion": "bends C₅H₅PO groups"}, {"frequency_cm-1": 1179, "symmetry": "A (∥ b)", "relative_intensity": 0, "raman_active": true, "kinetic_energy": "H 90%", "motion": "bends C₅H₅PO groups"}, {"frequency_cm-1": 1206, "symmetry": "B (⊥ b)", "relative_intensity": 14, "raman_active": true, "kinetic_energy": "H 67%, C 25%", "motion": "bends C₅H₅PO groups"}, {"frequency_cm-1": 1213, "symmetry": "A (∥ b)", "relative_intensity": 22, "raman_active": true, "kinetic_energy": "H 72%, C 21%", "motion": "bends C₅H₅PO groups"}, {"frequency_cm-1": 1234, "symmetry": "A (∥ b)", "relative_intensity": 37, "raman_active": true, "kinetic_energy": "C 64%, O 21%", "motion": "stretches C–O"}, {"frequency_cm-1": 1250, "symmetry": "B (⊥ b)", "relative_intensity": 12, "raman_active": true, "kinetic_energy": "C 56%, H 27%, O 17%", "motion": "stretches C–O"}, {"frequency_cm-1": 1344, "symmetry": "A (∥ b)", "relative_intensity": 6, "raman_active": true, "kinetic_energy": "H 66%, C 32%", "motion": "bends C₅H₅PO groups"}, {"frequency_cm-1": 1344, "symmetry": "B (⊥ b)", "relative_intensity": 1, "raman_active": true, "kinetic_energy": "H 64%, C 34%", "motion": "bends C₅H₅PO groups"}, {"frequency_cm-1": 1418, "symmetry": "B (⊥ b)", "relative_intensity": 5, "raman_active": true, "kinetic_energy": "H 50%, C 46%", "motion": "bends C₅H₅PO groups"}, {"frequency_cm-1": 1418, "symmetry": "A (∥ b)", "relative_intensity": 28, "raman_active": true, "kinetic_energy": "H 49%, C 48%"}, {"frequency_cm-1": 1446, "symmetry": "B (⊥ b)", "relative_intensity": 10, "raman_active": true, "kinetic_energy": "C 59%, H 40%"}, {"frequency_cm-1": 1446, "symmetry": "A (∥ b)", "relative_intensity": 1, "raman_active": true, "kinetic_energy": "C 60%, H 39%"}, {"frequency_cm-1": 1554, "symmetry": "B (⊥ b)", "relative_intensity": 2, "raman_active": true, "kinetic_energy": "C 80%, H 19%", "motion": "stretches C–C"}, {"frequency_cm-1": 1556, "symmetry": "A (∥ b)", "relative_intensity": 0, "raman_active": true, "kinetic_energy": "C 80%, H 19%", "motion": "stretches C–C"}, {"frequency_cm-1": 1589, "symmetry": "A (∥ b)", "relative_intensity": 2, "raman_active": true, "kinetic_energy": "C 87%", "motion": "stretches C–C"}, {"frequency_cm-1": 1592, "symmetry": "B (⊥ b)", "relative_intensity": 2, "raman_active": true, "kinetic_energy": "C 86%", "motion": "stretches C–C"}, {"frequency_cm-1": 3130, "symmetry": "B (⊥ b)", "relative_intensity": 0, "raman_active": true, "kinetic_energy": "H 92%", "motion": "stretches C–H"}, {"frequency_cm-1": 3130, "symmetry": "A (∥ b)", "relative_intensity": 5, "raman_active": true, "kinetic_energy": "H 92%", "motion": "stretches C–H"}, {"frequency_cm-1": 3146, "symmetry": "B (⊥ b)", "relative_intensity": 3, "raman_active": true, "kinetic_energy": "H 92%", "motion": "stretches C–H"}, {"frequency_cm-1": 3146, "symmetry": "A (∥ b)", "relative_intensity": 4, "raman_active": true, "kinetic_energy": "H 92%", "motion": "stretches C–H"}, {"frequency_cm-1": 3154, "symmetry": "A (∥ b)", "relative_intensity": 0, "raman_active": true, "kinetic_energy": "H 92%", "motion": "stretches C–H"}, {"frequency_cm-1": 3155, "symmetry": "B (⊥ b)", "relative_intensity": 0, "raman_active": true, "kinetic_energy": "H 92%", "motion": "stretches C–H"}, {"frequency_cm-1": 3189, "symmetry": "B (⊥ b)", "relative_intensity": 0, "raman_active": true, "kinetic_energy": "H 92%", "motion": "stretches C–H"}, {"frequency_cm-1": 3190, "symmetry": "A (∥ b)", "relative_intensity": 0, "raman_active": true, "kinetic_energy": "H 92%", "motion": "stretches C–H"}, {"frequency_cm-1": 3537, "symmetry": "B (⊥ b)", "relative_intensity": 100, "raman_active": true, "kinetic_energy": "H 94%", "motion": "stretches O–H"}, {"frequency_cm-1": 3552, "symmetry": "A (∥ b)", "relative_intensity": 30, "raman_active": true, "kinetic_energy": "H 94%", "motion": "stretches O–H"}]}, "structure": {"cell": {"a": 21.268, "b": 7.343, "c": 4.028, "beta": 91.37}, "sites": [["Cu", "2a", 0, 0.0002, 0], ["H", "4c", 0.0609, 0.4568, 0.1776], ["H", "4c", 0.12, 0.8647, 0.6324], ["H", "4c", 0.1587, 0.6186, 0.0729], ["H", "4c", 0.2458, 0.1655, 0.604], ["H", "4c", 0.2475, 0.4727, 0.809], ["C", "4c", 0.0986, 0.3865, 0.0533], ["C", "4c", 0.1538, 0.0985, 0.7557], ["C", "4c", 0.1542, 0.4774, 0.9945], ["C", "4c", 0.2045, 0.2165, 0.7267], ["C", "4c", 0.2049, 0.3948, 0.8417], ["P", "4c", 0.0849, 0.1631, 0.9502], ["O", "4c", 0.1604, 0.9279, 0.6308], ["I", "2b", 0, 0.7652, 0.5]], "relaxed_in": "r²SCAN+rVV10", "starting_structure": "a measured one from the Crystallography Open Database"}, "ground_state": {"method": "r²SCAN+rVV10", "program": "dft", "energy_above_hull_meV_per_atom": 258, "magnetic_order": "none"}, "notes_on_the_results": {"notes": ["The Born charges, as means over directions and each element's atoms, are 0.34 for Cu, 0.19 for H, −0.01 for C, 0.52 for P, −1.09 for O and −1.00 for I. A line's dipole needn't follow from the mean Born charges, since their principal values run from −0.61 to 1.19 for Cu, from −0.13 to 0.84 for H, from −0.46 to 1.88 for C, from −0.15 to 1.62 for P, from −2.16 to −0.44 for O and from −1.34 to −0.71 for I."]}, "run_times": {"this_property": ["r²SCAN+rVV10 finite-difference Γ-point phonons with their ground state (26 atoms, 48 k-points): 6.0 min on 16 vCPUs (AMD EPYC).", "r²SCAN DFPT permittivity and Born charges with their ground state (26 atoms, 48 k-points, further k-points of its own for the field's response): 47 s on 16 vCPUs (AMD EPYC).", "Together these used 1.8 vCPU-hours."]}}